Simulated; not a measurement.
{"material": "SrVO₃ on diamond(110)", "family": "contacts to diamond", "design": {"semiconductor": "diamond", "face": "(110)", "contact": "SrVO3", "termination": null}, "name": "SrVO₃ on diamond(110)", "semiconductor": "diamond", "semiconductor_face": "(110)", "contact": "SrVO3", "contact_structure": "relaxed from COD 1512117", "contact_space_group": "Pm-3m", "spin": "none, so any magnetic order is left out", "terminating_element": null, "segregated_element": null, "method": "Periodic cells of alternating semiconductor and contact, each with two interfaces and its own orientation of the contact, which takes the strain. The learned potential PET-MAD chose each cell's endings and arrangement. Our DFT code then relaxed all but the semiconductor's middle in r²SCAN (PAW, 480 eV). A barrier joins r²SCAN's Fermi level to the bulk's HSE06 band edges through the electrostatic potential in that middle, with spin–orbit coupling in the valence edge. It and the interface energy are means of the cell's two interfaces. The interface energy is against the bulk semiconductor and the strained contact, whose strain energy is the learned potential's, at the chemical potentials given, which are in the middle of any range that is left free, and against the pure element for any added atoms. That with no reservoir has each cell at the potentials that favour it least, of those that the two crystals allow. A relaxation has settled once its forces are under 0.12 eV/Å and the next step promises under 0.03 eV, or once they are under 0.35 eV/Å and two steps have gained under 0.03 eV.", "check_against_measurements": {"summary": "This method failed its comparison with measurements on such contacts. Against published hole barriers of 38 contacts on bare or terminated diamond, it was 0.62 eV off (root mean square), and 0.31 eV too high on average. The difference between two contacts or terminations was 0.66 eV off, which ties with the 0.67 eV of predicting none. Compounds and interface energies are unchecked. That comparison came before terminated faces were made to keep their order, and a rerun of most of those cases was no better. The calculated gap is 5.30 eV, against a measured 5.47 (as quoted by Baumann and Nemanich, Journal of Applied Physics 83, 2072, 1998). So these values are this method's, and aren't known to be a real contact's.", "properties": {}}, "notes": ["every interface is clean and at 0 K; the search lets the outer 3 to 4 Å of each crystal mix, which for a reactive metal can take up most or all of the contact, as that may be only 11 Å thick", "the search is short and can miss the lowest arrangement, and the barriers have no image lowering or band bending", "the k-mesh is shifted to leave out the zone's centre, so states at a band's very edge aren't sampled; a negative barrier means that the Fermi level lies in the band, and its size is rough", "VASP supplied the band edges' small steps from the k-mesh to the true extrema, and the spin–orbit shift"], "electron_barrier_eV": 3.45, "hole_barrier_eV": 1.85, "hse06_band_gap_eV": 5.3, "interface_energy_J_per_m2": 3.37, "interface_energy_with_no_reservoir_J_per_m2": 8.5, "values_are": "means over the cells", "cells_without_a_result": 0, "barrier_standard_error_eV": 0.22, "barrier_standard_error_is": "from these cells' scatter", "chemical_potentials_against_the_elements_eV": {"C": 0.0, "Sr": -5.05, "V": -5.05, "O": -1.68}, "cells": [{"contact_face": "(100)", "contact_strains_percent": [-1.3, -7.0], "area_angstrom2": 53.8, "formula": "C180O41Sr12V8", "electron_barrier_eV": 3.23, "hole_barrier_eV": 2.07, "interface_energy_J_per_m2": 3.25, "rough_electron_barriers_at_the_semiconductors_upper_and_lower_faces_from_the_field_in_its_middle_eV": [3.62, 2.84], "k_mesh": [6, 4, 1], "largest_force_eV_per_angstrom": 0.223, "relaxation_settled": true, "thickest_mixed_layer_angstrom": 0.0, "contact_atoms": 61, "contact_atoms_over_3.6_angstrom_from_the_semiconductors": 40, "structure_from_the_learned_potential": {"lattice_angstrom": [[5.035, 0.0, 0.0], [0.0, 10.682, 0.0], [-2.003, -4.329, 33.411]], "species": ["O", "O", "O", "O", "Sr", "Sr", "Sr", "Sr", "O", "O", "O", "O", "O", "O", "C", "C", "C", "C", "C", "C", "C", "C", "C", "C", "C", "C", "C", "C", "C", "C", "C", "C", "C", "C", "C", "C", "C", "C", "C", "C", "C", "C", "C", "C", "C", "C", "C", "C", "C", "C", "C", "C", "C", "C", "C", "C", "C", "C", "C", "C", "C", "C", "C", "C", "C", "C", "C", "C", "C", "C", "C", "C", "C", "C", "C", "C", "C", "C", "C", "C", "C", "C", "C", "C", "C", "C", "C", "C", "C", "C", "C", "C", "C", "C", "C", "C", "C", "C", "C", "C", "C", "C", "C", "C", "C", "C", "C", "C", "C", "C", "C", "C", "C", "C", "C", "C", "C", "C", "C", "C", "C", "C", "C", "C", "C", "C", "C", "C", "C", "C", "C", "C", "C", "C", "C", "C", "C", "C", "C", "C", "C", "C", "C", "C", "C", "C", "C", "C", "C", "C", "C", "C", "C", "C", "C", "C", "C", "C", "C", "C", "C", "C", "C", "C", "C", "C", "C", "C", "C", "C", "C", "C", "C", "C", "C", "C", "C", "C", "C", "C", "C", "C", "C", "C", "C", "C", "C", "C", "C", "C", "C", "C", "C", "C", "O", "O", "O", "O", "O", "O", "O", "Sr", "Sr", "Sr", "Sr", "O", "O", "O", "O", "O", "O", "O", "O", "V", "V", "V", "V", "O", "O", "O", "O", "O", "O", "O", "O", "Sr", "Sr", "Sr", "Sr", "O", "O", "O", "O", "V", "V", "V", "V", "O", "O", "O", "O"], "cartesian_positions_angstrom": [[0.191, 5.815, -12.165], [0.098, 0.288, -12.334], [2.524, 8.534, -12.335], [2.561, 3.112, -12.202], [0.057, 8.455, -12.054], [2.571, 0.391, -12.024], [2.682, 5.65, -11.821], [0.173, 2.711, -11.29], [3.649, 7.497, -10.123], [3.911, 4.538, -10.043], [4.05, 0.636, -10.049], [1.522, 1.514, -9.54], [0.88, 9.205, -9.12], [1.57, 5.787, -9.109], [3.549, 7.306, -8.92], [4.005, 3.992, -8.896], [4.059, 0.191, -8.907], [1.529, 0.89, -8.365], [2.146, 6.905, -8.335], [0.35, 10.389, -8.317], [0.178, 3.622, -8.313], [1.414, 4.6, -8.198], [1.024, 8.094, -8.177], [2.919, 0.26, -7.977], [2.834, 4.002, -7.934], [4.636, 7.494, -7.907], [0.034, 2.66, -7.097], [1.313, 1.83, -7.042], [2.708, 9.765, -6.953], [2.583, 2.755, -6.951], [4.842, 6.238, -6.932], [0.133, 9.781, -6.923], [3.735, 1.755, -6.958], [1.348, 8.897, -6.899], [3.968, 8.828, -6.886], [3.546, 5.29, -6.897], [2.376, 6.253, -6.904], [1.142, 5.382, -6.9], [1.315, 0.908, -5.727], [0.057, 0.035, -5.706], [3.807, 0.904, -5.676], [2.581, 10.668, -5.656], [5.006, 3.55, -5.7], [1.203, 4.454, -5.668], [2.494, 7.136, -5.66], [1.274, 8.018, -5.647], [3.716, 4.446, -5.642], [2.491, 3.55, -5.625], [3.796, 8.011, -5.616], [4.994, 7.098, -5.62], [5.029, 2.664, -4.426], [1.27, 1.776, -4.43], [2.535, 9.796, -4.402], [0.022, 9.807, -4.418], [3.783, 1.782, -4.409], [2.509, 2.664, -4.396], [2.512, 6.222, -4.407], [1.266, 8.91, -4.4], [3.791, 8.916, -4.391], [1.236, 5.336, -4.396], [3.766, 5.33, -4.39], [5.022, 6.224, -4.389], [0.0, 7.121, -3.147], [3.777, 4.451, -3.147], [0.0, 0.0, -3.147], [3.777, 8.011, -3.147], [0.0, 3.561, -3.147], [3.777, 0.89, -3.147], [2.518, 7.121, -3.147], [1.259, 4.451, -3.147], [2.518, 0.0, -3.147], [1.259, 8.011, -3.147], [2.518, 3.561, -3.147], [1.259, 0.89, -3.147], [1.259, 8.902, -1.888], [0.0, 6.231, -1.888], [1.259, 1.78, -1.888], [0.0, 9.792, -1.888], [1.259, 5.341, -1.888], [0.0, 2.67, -1.888], [3.777, 8.902, -1.888], [2.518, 6.231, -1.888], [3.777, 1.78, -1.888], [2.518, 9.792, -1.888], [3.777, 5.341, -1.888], [2.518, 2.67, -1.888], [2.518, 0.0, -0.629], [1.259, 8.011, -0.629], [2.518, 3.561, -0.629], [1.259, 0.89, -0.629], [2.518, 7.121, -0.629], [1.259, 4.451, -0.629], [0.0, 0.0, -0.629], [3.777, 8.011, -0.629], [0.0, 3.561, -0.629], [3.777, 0.89, -0.629], [0.0, 7.121, -0.629], [3.777, 4.451, -0.629], [3.777, 1.78, 0.629], [2.518, 9.792, 0.629], [3.777, 5.341, 0.629], [2.518, 2.67, 0.629], [3.777, 8.902, 0.629], [2.518, 6.231, 0.629], [1.259, 1.78, 0.629], [0.0, 9.792, 0.629], [1.259, 5.341, 0.629], [0.0, 2.67, 0.629], [1.259, 8.902, 0.629], [0.0, 6.231, 0.629], [0.0, 3.561, 1.888], [3.777, 0.89, 1.888], [0.0, 7.121, 1.888], [3.777, 4.451, 1.888], [0.0, 0.0, 1.888], [3.777, 8.011, 1.888], [2.518, 3.561, 1.888], [1.259, 0.89, 1.888], [2.518, 7.121, 1.888], [1.259, 4.451, 1.888], [2.518, 0.0, 1.888], [1.259, 8.011, 1.888], [1.259, 5.341, 3.147], [0.0, 2.67, 3.147], [1.259, 8.902, 3.147], [0.0, 6.231, 3.147], [1.259, 1.78, 3.147], [0.0, 9.792, 3.147], [3.777, 5.341, 3.147], [2.518, 2.67, 3.147], [3.777, 8.902, 3.147], [2.518, 6.231, 3.147], [3.777, 1.78, 3.147], [2.518, 9.792, 3.147], [5.028, 7.126, 4.385], [3.767, 8.014, 4.4], [1.26, 8.01, 4.405], [1.265, 4.442, 4.393], [2.512, 7.124, 4.397], [2.52, 3.549, 4.408], [3.775, 4.441, 4.401], [1.274, 0.893, 4.41], [0.008, 0.015, 4.403], [5.041, 3.552, 4.406], [3.78, 0.9, 4.412], [2.53, 0.002, 4.414], [-0.001, 6.225, 5.622], [1.256, 5.33, 5.638], [3.783, 8.916, 5.655], [3.764, 5.333, 5.65], [2.512, 6.234, 5.646], [1.273, 8.915, 5.663], [0.014, 9.802, 5.651], [1.271, 1.78, 5.679], [3.777, 1.779, 5.682], [2.518, 2.672, 5.678], [5.03, 2.663, 5.683], [2.535, 9.801, 5.683], [5.026, 7.131, 6.836], [3.79, 8.006, 6.873], [1.21, 4.453, 6.898], [1.273, 8.011, 6.913], [3.758, 4.449, 6.913], [2.508, 7.126, 6.92], [2.5, 3.574, 6.928], [5.018, 3.56, 6.941], [1.294, 0.883, 6.947], [0.038, -0.003, 6.949], [3.809, 0.892, 6.952], [2.573, 10.662, 6.971], [0.087, 9.717, 8.094], [4.908, 6.314, 8.087], [1.169, 5.363, 8.104], [3.722, 5.366, 8.136], [2.426, 6.202, 8.148], [2.518, 2.713, 8.215], [5.056, 2.718, 8.248], [3.952, 8.791, 8.21], [1.263, 1.813, 8.234], [3.804, 1.846, 8.232], [1.316, 8.9, 8.242], [2.611, 9.694, 8.314], [4.632, 7.46, 9.131], [1.287, 0.814, 9.331], [3.805, 0.853, 9.327], [1.263, 4.593, 9.397], [2.568, 0.1, 9.455], [3.783, 4.571, 9.43], [2.502, 3.638, 9.509], [2.149, 6.812, 9.518], [1.064, 7.98, 9.519], [-0.003, 3.699, 9.599], [5.06, 0.557, 9.999], [3.573, 6.999, 10.185], [1.462, 5.731, 10.295], [3.878, 5.515, 10.52], [2.451, 2.905, 10.641], [4.969, 3.106, 10.811], [1.144, 8.58, 10.706], [5.028, 0.087, 11.166], [3.619, 7.655, 11.306], [2.866, 9.798, 11.991], [3.237, 4.121, 12.563], [0.607, 6.965, 12.539], [0.622, 1.818, 12.727], [3.074, 1.4, 13.288], [0.697, 4.426, 13.314], [3.074, 6.515, 13.454], [0.617, 9.426, 13.243], [4.416, 8.078, 15.27], [1.868, 5.448, 15.51], [4.419, 2.8, 15.043], [1.836, 0.066, 15.24], [0.601, 9.501, 14.896], [3.116, 6.828, 15.089], [0.636, 4.236, 15.03], [3.132, 1.486, 15.089], [4.396, 0.063, 15.234], [1.855, 8.101, 15.271], [4.392, 5.425, 15.444], [1.852, 2.814, 15.151], [0.601, 9.46, 17.543], [3.107, 6.914, 17.404], [0.594, 3.964, 17.397], [3.139, 1.47, 17.062], [3.138, 9.512, 17.179], [0.618, 6.834, 17.196], [3.141, 4.049, 17.182], [0.629, 1.413, 17.179], [4.099, 8.379, 19.397], [2.082, 5.17, 19.204], [4.082, 3.006, 19.27], [2.136, -0.098, 19.362], [0.635, 9.373, 19.385], [3.181, 6.77, 19.26], [0.641, 4.03, 19.254], [3.186, 1.366, 19.535], [4.629, 0.419, 19.303], [1.593, 7.864, 19.366], [4.598, 5.688, 19.164], [1.628, 2.499, 19.37]]}, "structure_relaxed_in_r2scan": {"lattice_angstrom": [[5.035, 0.0, 0.0], [0.0, 10.682, 0.0], [-2.022, -4.358, 33.416]], "species": ["O", "O", "O", "O", "Sr", "Sr", "Sr", "Sr", "O", "O", "O", "O", "O", "O", "C", "C", "C", "C", "C", "C", "C", "C", "C", "C", "C", "C", "C", "C", "C", "C", "C", "C", "C", "C", "C", "C", "C", "C", "C", "C", "C", "C", "C", "C", "C", "C", "C", "C", "C", "C", "C", "C", "C", "C", "C", "C", "C", "C", "C", "C", "C", "C", "C", "C", "C", "C", "C", "C", "C", "C", "C", "C", "C", "C", "C", "C", "C", "C", "C", "C", "C", "C", "C", "C", "C", "C", "C", "C", "C", "C", "C", "C", "C", "C", "C", "C", "C", "C", "C", "C", "C", "C", "C", "C", "C", "C", "C", "C", "C", "C", "C", "C", "C", "C", "C", "C", "C", "C", "C", "C", "C", "C", "C", "C", "C", "C", "C", "C", "C", "C", "C", "C", "C", "C", "C", "C", "C", "C", "C", "C", "C", "C", "C", "C", "C", "C", "C", "C", "C", "C", "C", "C", "C", "C", "C", "C", "C", "C", "C", "C", "C", "C", "C", "C", "C", "C", "C", "C", "C", "C", "C", "C", "C", "C", "C", "C", "C", "C", "C", "C", "C", "C", "C", "C", "C", "C", "C", "C", "C", "C", "C", "C", "C", "C", "O", "O", "O", "O", "O", "O", "O", "Sr", "Sr", "Sr", "Sr", "O", "O", "O", "O", "O", "O", "O", "O", "V", "V", "V", "V", "O", "O", "O", "O", "O", "O", "O", "O", "Sr", "Sr", "Sr", "Sr", "O", "O", "O", "O", "V", "V", "V", "V", "O", "O", "O", "O"], "cartesian_positions_angstrom": [[0.203, 5.778, -12.131], [0.107, 0.274, -12.352], [2.538, 8.465, -12.342], [2.589, 3.078, -12.226], [0.061, 8.436, -12.135], [2.565, 0.366, -12.061], [2.686, 5.618, -11.907], [0.14, 2.689, -11.328], [3.686, 7.414, -10.122], [3.937, 4.541, -10.049], [4.007, 0.65, -10.047], [1.498, 1.461, -9.569], [0.837, 9.176, -9.133], [1.564, 5.786, -9.097], [3.541, 7.292, -8.928], [4.042, 4.006, -8.9], [3.987, 0.168, -8.906], [1.486, 0.833, -8.413], [2.137, 6.898, -8.332], [0.287, 10.367, -8.316], [0.202, 3.624, -8.31], [1.426, 4.605, -8.191], [1.003, 8.092, -8.184], [2.79, 0.074, -8.091], [2.862, 4.033, -7.922], [4.618, 7.495, -7.896], [0.075, 2.682, -7.078], [1.343, 1.816, -7.05], [2.67, 9.72, -6.999], [2.615, 2.762, -6.972], [4.829, 6.231, -6.937], [0.111, 9.759, -6.923], [3.812, 1.867, -6.902], [1.33, 8.873, -6.902], [3.946, 8.794, -6.893], [3.533, 5.284, -6.898], [2.358, 6.257, -6.892], [1.134, 5.382, -6.9], [1.322, 0.904, -5.741], [0.055, 0.024, -5.715], [3.826, 0.91, -5.713], [2.588, 10.672, -5.691], [5.008, 3.562, -5.691], [1.202, 4.453, -5.666], [2.491, 7.136, -5.654], [1.26, 8.001, -5.648], [3.717, 4.451, -5.635], [2.493, 3.561, -5.631], [3.789, 7.999, -5.619], [4.989, 7.085, -5.615], [5.034, 2.668, -4.43], [1.271, 1.775, -4.43], [2.534, 9.8, -4.415], [0.018, 9.809, -4.419], [3.786, 1.781, -4.411], [2.512, 2.664, -4.406], [2.503, 6.227, -4.402], [1.262, 8.908, -4.407], [3.786, 8.913, -4.398], [1.241, 5.334, -4.397], [3.761, 5.339, -4.388], [5.025, 6.218, -4.384], [0.0, 7.121, -3.147], [3.777, 4.451, -3.147], [0.0, 0.0, -3.147], [3.777, 8.011, -3.147], [0.0, 3.561, -3.147], [3.777, 0.89, -3.147], [2.518, 7.121, -3.147], [1.259, 4.451, -3.147], [2.518, 0.0, -3.147], [1.259, 8.011, -3.147], [2.518, 3.561, -3.147], [1.259, 0.89, -3.147], [1.259, 8.902, -1.888], [0.0, 6.231, -1.888], [1.259, 1.78, -1.888], [0.0, 9.792, -1.888], [1.259, 5.341, -1.888], [0.0, 2.67, -1.888], [3.777, 8.902, -1.888], [2.518, 6.231, -1.888], [3.777, 1.78, -1.888], [2.518, 9.792, -1.888], [3.777, 5.341, -1.888], [2.518, 2.67, -1.888], [2.518, 0.0, -0.629], [1.259, 8.011, -0.629], [2.518, 3.561, -0.629], [1.259, 0.89, -0.629], [2.518, 7.121, -0.629], [1.259, 4.451, -0.629], [0.0, 0.0, -0.629], [3.777, 8.011, -0.629], [0.0, 3.561, -0.629], [3.777, 0.89, -0.629], [0.0, 7.121, -0.629], [3.777, 4.451, -0.629], [3.777, 1.78, 0.629], [2.518, 9.792, 0.629], [3.777, 5.341, 0.629], [2.518, 2.67, 0.629], [3.777, 8.902, 0.629], [2.518, 6.231, 0.629], [1.259, 1.78, 0.629], [0.0, 9.792, 0.629], [1.259, 5.341, 0.629], [0.0, 2.67, 0.629], [1.259, 8.902, 0.629], [0.0, 6.231, 0.629], [0.0, 3.561, 1.888], [3.777, 0.89, 1.888], [0.0, 7.121, 1.888], [3.777, 4.451, 1.888], [0.0, 0.0, 1.888], [3.777, 8.011, 1.888], [2.518, 3.561, 1.888], [1.259, 0.89, 1.888], [2.518, 7.121, 1.888], [1.259, 4.451, 1.888], [2.518, 0.0, 1.888], [1.259, 8.011, 1.888], [1.259, 5.341, 3.147], [0.0, 2.67, 3.147], [1.259, 8.902, 3.147], [0.0, 6.231, 3.147], [1.259, 1.78, 3.147], [0.0, 9.792, 3.147], [3.777, 5.341, 3.147], [2.518, 2.67, 3.147], [3.777, 8.902, 3.147], [2.518, 6.231, 3.147], [3.777, 1.78, 3.147], [2.518, 9.792, 3.147], [5.034, 7.125, 4.391], [3.779, 8.017, 4.402], [1.258, 8.017, 4.408], [1.257, 4.449, 4.398], [2.517, 7.129, 4.405], [2.516, 3.557, 4.402], [3.774, 4.446, 4.4], [1.261, 0.888, 4.415], [0.004, -0.002, 4.418], [5.035, 3.555, 4.407], [3.778, 0.886, 4.413], [2.519, 0.0, 4.415], [-0.004, 6.23, 5.623], [1.25, 5.345, 5.637], [3.779, 8.909, 5.669], [3.767, 5.345, 5.644], [2.51, 6.238, 5.657], [1.266, 8.908, 5.682], [0.008, 9.794, 5.689], [1.265, 1.772, 5.681], [3.778, 1.775, 5.678], [2.513, 2.667, 5.667], [5.032, 2.662, 5.679], [2.528, 9.793, 5.686], [5.022, 7.117, 6.85], [3.793, 8.004, 6.898], [1.219, 4.462, 6.882], [1.262, 8.008, 6.934], [3.753, 4.458, 6.897], [2.504, 7.13, 6.93], [2.499, 3.582, 6.906], [5.019, 3.575, 6.922], [1.283, 0.876, 6.959], [0.025, -0.012, 6.98], [3.795, 0.882, 6.951], [2.557, 10.647, 6.976], [0.061, 9.736, 8.244], [4.918, 6.288, 8.1], [1.179, 5.352, 8.1], [3.717, 5.356, 8.128], [2.429, 6.195, 8.145], [2.52, 2.751, 8.182], [5.049, 2.746, 8.225], [3.931, 8.745, 8.245], [1.272, 1.873, 8.223], [3.786, 1.894, 8.22], [1.306, 8.851, 8.268], [2.595, 9.634, 8.344], [4.641, 7.411, 9.157], [1.318, 0.836, 9.25], [3.757, 0.854, 9.224], [1.264, 4.579, 9.391], [2.545, 0.114, 9.366], [3.784, 4.559, 9.424], [2.501, 3.627, 9.478], [2.167, 6.77, 9.528], [1.099, 7.925, 9.544], [-0.004, 3.686, 9.563], [5.036, 0.159, 9.531], [3.59, 6.95, 10.205], [1.48, 5.686, 10.303], [3.88, 5.468, 10.521], [2.456, 2.821, 10.558], [4.975, 3.021, 10.731], [1.229, 8.502, 10.735], [4.92, -0.139, 10.855], [3.661, 7.58, 11.335], [2.936, 9.711, 11.977], [3.206, 3.986, 12.569], [0.622, 6.912, 12.563], [0.559, 1.581, 12.532], [3.03, 1.351, 13.208], [0.682, 4.373, 13.223], [3.06, 6.401, 13.418], [0.608, 9.422, 13.194], [4.396, 8.021, 15.202], [1.823, 5.404, 15.459], [4.415, 2.763, 14.931], [1.814, 0.015, 15.2], [0.601, 9.415, 14.857], [3.113, 6.701, 15.047], [0.629, 4.105, 14.915], [3.13, 1.362, 15.043], [4.378, 0.001, 15.163], [1.858, 8.054, 15.212], [4.367, 5.363, 15.412], [1.857, 2.818, 15.068], [0.594, 9.412, 17.493], [3.098, 6.841, 17.384], [0.591, 3.88, 17.393], [3.126, 1.45, 16.891], [3.112, 9.429, 17.143], [0.585, 6.765, 17.151], [3.118, 4.001, 17.134], [0.614, 1.345, 17.189], [4.112, 8.3, 19.351], [2.069, 5.126, 19.18], [4.095, 2.888, 19.238], [2.117, -0.122, 19.327], [0.558, 9.324, 19.351], [3.098, 6.722, 19.235], [0.588, 4.037, 19.22], [3.139, 1.326, 19.58], [4.6, 0.342, 19.272], [1.58, 7.808, 19.326], [4.589, 5.59, 19.152], [1.646, 2.433, 19.361]]}}, {"contact_face": "(100)", "contact_strains_percent": [-1.3, -7.0], "area_angstrom2": 53.8, "formula": "C168O41Sr12V9", "electron_barrier_eV": 3.67, "hole_barrier_eV": 1.62, "interface_energy_J_per_m2": 3.48, "k_mesh": [4, 4, 1], "largest_force_eV_per_angstrom": 0.264, "relaxation_settled": true, "thickest_mixed_layer_angstrom": 0.0, "contact_atoms": 62, "contact_atoms_over_3.6_angstrom_from_the_semiconductors": 36, "structure_from_the_learned_potential": {"lattice_angstrom": [[0.0, 7.121, 0.0], [-7.553, 0.0, 0.0], [-2.913, 3.175, 32.107]], "species": ["O", "O", "O", "O", "Sr", "Sr", "Sr", "Sr", "O", "O", "O", "O", "O", "O", "C", "C", "C", "C", "C", "C", "C", "C", "C", "C", "C", "C", "C", "C", "C", "C", "C", "C", "C", "C", "C", "C", "C", "C", "C", "C", "C", "C", "C", "C", "C", "C", "C", "C", "C", "C", "C", "C", "C", "C", "C", "C", "C", "C", "C", "C", "C", "C", "C", "C", "C", "C", "C", "C", "C", "C", "C", "C", "C", "C", "C", "C", "C", "C", "C", "C", "C", "C", "C", "C", "C", "C", "C", "C", "C", "C", "C", "C", "C", "C", "C", "C", "C", "C", "C", "C", "C", "C", "C", "C", "C", "C", "C", "C", "C", "C", "C", "C", "C", "C", "C", "C", "C", "C", "C", "C", "C", "C", "C", "C", "C", "C", "C", "C", "C", "C", "C", "C", "C", "C", "C", "C", "C", "C", "C", "C", "C", "C", "C", "C", "C", "C", "C", "C", "C", "C", "C", "C", "C", "C", "C", "C", "C", "C", "C", "C", "C", "C", "C", "C", "C", "C", "C", "C", "C", "C", "C", "C", "C", "C", "C", "C", "C", "C", "C", "C", "C", "C", "O", "O", "O", "O", "V", "O", "O", "O", "Sr", "O", "Sr", "Sr", "Sr", "O", "O", "O", "O", "O", "O", "O", "V", "V", "V", "V", "O", "O", "O", "O", "Sr", "Sr", "Sr", "Sr", "O", "O", "O", "O", "O", "O", "O", "O", "V", "V", "V", "V", "O", "O", "O", "O"], "cartesian_positions_angstrom": [[-6.428, 4.933, -11.956], [-6.348, 0.828, -11.836], [-2.653, 1.095, -11.931], [-2.697, 4.55, -11.892], [-4.431, 2.762, -11.708], [-0.8, 2.823, -11.691], [-1.008, 6.357, -11.358], [-4.697, 6.14, -10.554], [-6.217, 3.416, -10.069], [-2.545, 6.658, -9.551], [-7.108, 6.372, -9.437], [-0.682, 2.051, -9.121], [-3.231, 2.455, -9.125], [-4.911, 0.89, -8.864], [-6.413, 3.591, -8.873], [-2.424, 0.2, -8.399], [-3.606, 1.315, -8.305], [-0.253, 3.228, -8.316], [-7.263, 7.024, -8.265], [-1.389, 4.227, -8.258], [-1.02, 0.961, -8.203], [-2.8, 3.579, -8.206], [-3.995, 4.545, -8.187], [-5.368, 3.977, -7.888], [-5.858, 0.512, -7.833], [-3.812, 5.515, -7.086], [-1.278, 5.274, -7.11], [-2.505, 6.298, -7.061], [-7.5, 6.081, -7.055], [-3.792, 1.883, -6.914], [-5.138, 6.358, -6.892], [-7.54, 2.59, -6.918], [-6.176, 5.248, -6.899], [-1.233, 1.751, -6.897], [-2.54, 2.706, -6.888], [-6.218, 1.716, -6.86], [-5.102, 2.739, -6.854], [-2.519, 0.002, -5.724], [-7.542, 7.071, -5.698], [-1.258, 4.446, -5.708], [-3.79, 0.903, -5.685], [-7.537, 3.552, -5.687], [-1.258, 0.856, -5.68], [-2.522, 3.599, -5.678], [-6.276, 4.447, -5.625], [-3.79, 4.499, -5.656], [-5.049, 0.016, -5.609], [-6.296, 0.884, -5.596], [-5.037, 3.578, -5.6], [-2.519, 6.23, -4.436], [-1.257, 5.339, -4.431], [-7.555, 6.22, -4.42], [-3.776, 5.353, -4.406], [-1.253, 1.77, -4.413], [-3.769, 1.785, -4.409], [-0.005, 2.668, -4.408], [-2.515, 2.675, -4.413], [-6.295, 5.341, -4.391], [-5.031, 6.236, -4.387], [-5.027, 2.665, -4.384], [-6.306, 1.782, -4.379], [0.0, 0.0, -3.147], [-1.259, 4.451, -3.147], [0.0, 3.561, -3.147], [-1.259, 0.89, -3.147], [-5.036, 0.0, -3.147], [-6.294, 4.451, -3.147], [-5.036, 3.561, -3.147], [-6.294, 0.89, -3.147], [-2.518, 0.0, -3.147], [-3.777, 4.451, -3.147], [-2.518, 3.561, -3.147], [-3.777, 0.89, -3.147], [-6.294, 1.78, -1.888], [0.0, 6.231, -1.888], [-6.294, 5.341, -1.888], [0.0, 2.67, -1.888], [-3.777, 1.78, -1.888], [-5.036, 6.231, -1.888], [-3.777, 5.341, -1.888], [-5.036, 2.67, -1.888], [-1.259, 1.78, -1.888], [-2.518, 6.231, -1.888], [-1.259, 5.341, -1.888], [-2.518, 2.67, -1.888], [-5.036, 3.561, -0.629], [-6.294, 0.89, -0.629], [-5.036, 0.0, -0.629], [-6.294, 4.451, -0.629], [-2.518, 3.561, -0.629], [-3.777, 0.89, -0.629], [-2.518, 0.0, -0.629], [-3.777, 4.451, -0.629], [0.0, 3.561, -0.629], [-1.259, 0.89, -0.629], [0.0, 0.0, -0.629], [-1.259, 4.451, -0.629], [-3.777, 5.341, 0.629], [-5.036, 2.67, 0.629], [-3.777, 1.78, 0.629], [-5.036, 6.231, 0.629], [-1.259, 5.341, 0.629], [-2.518, 2.67, 0.629], [-1.259, 1.78, 0.629], [-2.518, 6.231, 0.629], [-6.294, 5.341, 0.629], [-7.553, 2.67, 0.629], [-6.294, 1.78, 0.629], [-7.553, 6.231, 0.629], [-2.518, 0.0, 1.888], [-3.777, 4.451, 1.888], [-2.518, 3.561, 1.888], [-3.777, 0.89, 1.888], [0.0, 0.0, 1.888], [-1.259, 4.451, 1.888], [0.0, 3.561, 1.888], [-1.259, 0.89, 1.888], [-5.036, 0.0, 1.888], [-6.294, 4.451, 1.888], [-5.036, 3.561, 1.888], [-6.294, 0.89, 1.888], [-1.259, 1.78, 3.147], [-2.518, 6.231, 3.147], [-1.259, 5.341, 3.147], [-2.518, 2.67, 3.147], [-6.294, 1.78, 3.147], [-7.553, 6.231, 3.147], [-6.294, 5.341, 3.147], [-7.553, 2.67, 3.147], [-3.777, 1.78, 3.147], [-5.036, 6.231, 3.147], [-3.777, 5.341, 3.147], [-5.036, 2.67, 3.147], [-1.258, 4.448, 4.39], [-6.29, 4.445, 4.39], [-2.521, 3.552, 4.4], [-7.547, 3.556, 4.398], [-1.255, 0.894, 4.405], [-5.027, 3.552, 4.41], [0.005, 0.008, 4.405], [-5.036, 0.01, 4.408], [-2.518, 0.007, 4.418], [-3.774, 4.449, 4.409], [-6.291, 0.897, 4.418], [-3.779, 0.889, 4.417], [-6.283, 5.344, 5.616], [-1.251, 5.351, 5.632], [0.006, 6.244, 5.658], [-5.054, 6.243, 5.655], [-7.52, 2.674, 5.664], [-1.248, 1.781, 5.66], [-2.512, 2.654, 5.658], [-3.78, 5.357, 5.663], [-2.523, 6.23, 5.677], [-5.022, 2.667, 5.69], [-3.784, 1.749, 5.698], [-6.283, 1.782, 5.707], [-1.208, 4.447, 6.837], [-2.483, 3.575, 6.87], [-7.52, 3.59, 6.885], [-6.218, 4.526, 6.894], [-5.013, 3.592, 6.923], [-1.263, 0.882, 6.93], [-0.006, 0.031, 6.94], [-3.739, 4.458, 6.929], [-5.189, 7.046, 6.981], [-6.336, 0.909, 6.991], [-2.51, 7.083, 6.985], [-3.82, 0.824, 7.025], [-5.975, 5.674, 7.954], [-1.093, 5.198, 8.112], [-2.486, 2.697, 8.1], [-1.281, 1.819, 8.119], [-7.448, 6.202, 8.162], [-0.124, 2.826, 8.198], [-3.629, 5.31, 8.162], [-3.776, 1.848, 8.217], [-5.042, 2.811, 8.238], [-2.4, 6.067, 8.297], [-6.36, 2.065, 8.525], [-4.872, 5.297, 9.003], [-0.837, 4.008, 9.132], [-4.941, 3.744, 9.307], [-2.261, 3.442, 9.3], [-0.186, 6.845, 9.354], [-3.538, 1.128, 9.383], [-1.809, 0.47, 9.625], [-6.328, 1.631, 9.775], [-4.883, 5.873, 10.162], [-0.331, 4.286, 10.285], [-3.898, 2.564, 11.343], [-1.746, 0.656, 11.354], [-7.055, 6.056, 11.669], [-7.47, 2.483, 11.906], [-3.541, 6.032, 12.22], [-5.484, 4.143, 12.368], [-5.436, 0.778, 12.41], [-2.08, 3.998, 12.387], [-7.448, 3.962, 14.1], [-3.714, 4.526, 14.301], [-7.431, 0.926, 14.207], [-3.605, 0.372, 14.295], [-1.655, 4.217, 14.099], [-5.423, 4.219, 14.122], [-1.807, 0.615, 14.466], [-5.605, 0.689, 14.151], [-1.98, 2.352, 14.277], [-5.298, 2.454, 14.412], [-1.458, 6.102, 13.764], [-5.832, 6.004, 14.225], [-7.376, 2.487, 16.259], [-3.677, 2.488, 16.316], [-7.361, 5.958, 16.301], [-3.715, 5.967, 16.405], [-1.771, 4.395, 15.927], [-5.56, 4.238, 16.323], [-1.739, 0.448, 16.169], [-5.561, 0.644, 16.309], [-7.481, 4.348, 18.284], [-3.63, 4.087, 18.364], [-7.483, 0.527, 18.268], [-3.657, 0.779, 18.308], [-1.755, 4.151, 18.594], [-5.574, 4.192, 18.399], [-1.771, 0.734, 18.502], [-5.586, 0.669, 18.356], [-1.679, 2.468, 17.89], [-5.677, 2.436, 18.257], [-1.911, 5.989, 18.46], [-5.442, 5.996, 18.278]]}, "structure_relaxed_in_r2scan": {"lattice_angstrom": [[0.0, 7.121, 0.0], [-7.553, 0.0, 0.0], [-2.923, 3.165, 32.189]], "species": ["O", "O", "O", "O", "Sr", "Sr", "Sr", "Sr", "O", "O", "O", "O", "O", "O", "C", "C", "C", "C", "C", "C", "C", "C", "C", "C", "C", "C", "C", "C", "C", "C", "C", "C", "C", "C", "C", "C", "C", "C", "C", "C", "C", "C", "C", "C", "C", "C", "C", "C", "C", "C", "C", "C", "C", "C", "C", "C", "C", "C", "C", "C", "C", "C", "C", "C", "C", "C", "C", "C", "C", "C", "C", "C", "C", "C", "C", "C", "C", "C", "C", "C", "C", "C", "C", "C", "C", "C", "C", "C", "C", "C", "C", "C", "C", "C", "C", "C", "C", "C", "C", "C", "C", "C", "C", "C", "C", "C", "C", "C", "C", "C", "C", "C", "C", "C", "C", "C", "C", "C", "C", "C", "C", "C", "C", "C", "C", "C", "C", "C", "C", "C", "C", "C", "C", "C", "C", "C", "C", "C", "C", "C", "C", "C", "C", "C", "C", "C", "C", "C", "C", "C", "C", "C", "C", "C", "C", "C", "C", "C", "C", "C", "C", "C", "C", "C", "C", "C", "C", "C", "C", "C", "C", "C", "C", "C", "C", "C", "C", "C", "C", "C", "C", "C", "O", "O", "O", "O", "V", "O", "O", "O", "Sr", "O", "Sr", "Sr", "Sr", "O", "O", "O", "O", "O", "O", "O", "V", "V", "V", "V", "O", "O", "O", "O", "Sr", "Sr", "Sr", "Sr", "O", "O", "O", "O", "O", "O", "O", "O", "V", "V", "V", "V", "O", "O", "O", "O"], "cartesian_positions_angstrom": [[-6.426, 4.882, -11.951], [-6.378, 0.826, -11.893], [-2.627, 1.065, -12.025], [-2.745, 4.563, -11.806], [-4.466, 2.629, -11.731], [-0.757, 2.759, -11.725], [-0.965, 6.372, -11.363], [-4.719, 6.07, -10.499], [-6.174, 3.347, -10.068], [-2.553, 6.673, -9.572], [-7.102, 6.377, -9.432], [-0.676, 2.036, -9.132], [-3.233, 2.435, -9.12], [-4.902, 0.868, -8.869], [-6.408, 3.574, -8.883], [-2.433, 0.187, -8.406], [-3.615, 1.298, -8.312], [-0.234, 3.211, -8.324], [-7.268, 7.02, -8.254], [-1.389, 4.234, -8.286], [-1.027, 0.951, -8.204], [-2.803, 3.564, -8.208], [-4.002, 4.531, -8.198], [-5.398, 3.975, -7.878], [-5.857, 0.503, -7.831], [-3.82, 5.502, -7.062], [-1.28, 5.271, -7.101], [-2.509, 6.288, -7.068], [-7.506, 6.08, -7.047], [-3.806, 1.872, -6.924], [-5.151, 6.358, -6.899], [-7.542, 2.585, -6.924], [-6.186, 5.238, -6.9], [-1.236, 1.745, -6.899], [-2.557, 2.705, -6.895], [-6.223, 1.708, -6.863], [-5.11, 2.748, -6.861], [-2.518, -0.007, -5.724], [-7.546, 7.064, -5.692], [-1.261, 4.446, -5.713], [-3.786, 0.9, -5.685], [-7.544, 3.553, -5.692], [-1.258, 0.855, -5.675], [-2.525, 3.595, -5.677], [-6.282, 4.441, -5.624], [-3.784, 4.508, -5.667], [-5.05, 0.011, -5.61], [-6.298, 0.876, -5.598], [-5.037, 3.582, -5.603], [-2.517, 6.232, -4.428], [-1.261, 5.335, -4.435], [-7.564, 6.218, -4.414], [-3.778, 5.357, -4.405], [-1.256, 1.774, -4.414], [-3.77, 1.784, -4.408], [-0.006, 2.67, -4.41], [-2.518, 2.674, -4.407], [-6.302, 5.34, -4.393], [-5.036, 6.232, -4.389], [-5.027, 2.668, -4.388], [-6.305, 1.784, -4.384], [0.0, 0.0, -3.147], [-1.259, 4.451, -3.147], [0.0, 3.561, -3.147], [-1.259, 0.89, -3.147], [-5.036, 0.0, -3.147], [-6.294, 4.451, -3.147], [-5.036, 3.561, -3.147], [-6.294, 0.89, -3.147], [-2.518, 0.0, -3.147], [-3.777, 4.451, -3.147], [-2.518, 3.561, -3.147], [-3.777, 0.89, -3.147], [-6.294, 1.78, -1.888], [0.0, 6.231, -1.888], [-6.294, 5.341, -1.888], [0.0, 2.67, -1.888], [-3.777, 1.78, -1.888], [-5.036, 6.231, -1.888], [-3.777, 5.341, -1.888], [-5.036, 2.67, -1.888], [-1.259, 1.78, -1.888], [-2.518, 6.231, -1.888], [-1.259, 5.341, -1.888], [-2.518, 2.67, -1.888], [-5.036, 3.561, -0.629], [-6.294, 0.89, -0.629], [-5.036, 0.0, -0.629], [-6.294, 4.451, -0.629], [-2.518, 3.561, -0.629], [-3.777, 0.89, -0.629], [-2.518, 0.0, -0.629], [-3.777, 4.451, -0.629], [0.0, 3.561, -0.629], [-1.259, 0.89, -0.629], [0.0, 0.0, -0.629], [-1.259, 4.451, -0.629], [-3.777, 5.341, 0.629], [-5.036, 2.67, 0.629], [-3.777, 1.78, 0.629], [-5.036, 6.231, 0.629], [-1.259, 5.341, 0.629], [-2.518, 2.67, 0.629], [-1.259, 1.78, 0.629], [-2.518, 6.231, 0.629], [-6.294, 5.341, 0.629], [-7.553, 2.67, 0.629], [-6.294, 1.78, 0.629], [-7.553, 6.231, 0.629], [-2.518, 0.0, 1.888], [-3.777, 4.451, 1.888], [-2.518, 3.561, 1.888], [-3.777, 0.89, 1.888], [0.0, 0.0, 1.888], [-1.259, 4.451, 1.888], [0.0, 3.561, 1.888], [-1.259, 0.89, 1.888], [-5.036, 0.0, 1.888], [-6.294, 4.451, 1.888], [-5.036, 3.561, 1.888], [-6.294, 0.89, 1.888], [-1.259, 1.78, 3.147], [-2.518, 6.231, 3.147], [-1.259, 5.341, 3.147], [-2.518, 2.67, 3.147], [-6.294, 1.78, 3.147], [-7.553, 6.231, 3.147], [-6.294, 5.341, 3.147], [-7.553, 2.67, 3.147], [-3.777, 1.78, 3.147], [-5.036, 6.231, 3.147], [-3.777, 5.341, 3.147], [-5.036, 2.67, 3.147], [-1.258, 4.451, 4.394], [-6.294, 4.445, 4.391], [-2.521, 3.554, 4.403], [-7.55, 3.555, 4.4], [-1.259, 0.895, 4.406], [-5.03, 3.554, 4.412], [0.001, 0.01, 4.406], [-5.035, 0.004, 4.405], [-2.518, 0.006, 4.417], [-3.776, 4.452, 4.409], [-6.29, 0.893, 4.417], [-3.781, 0.888, 4.416], [-6.287, 5.344, 5.618], [-1.249, 5.353, 5.638], [0.004, 6.245, 5.655], [-5.053, 6.239, 5.658], [-7.53, 2.673, 5.668], [-1.253, 1.776, 5.667], [-2.516, 2.655, 5.662], [-3.774, 5.363, 5.661], [-2.519, 6.232, 5.683], [-5.029, 2.663, 5.692], [-3.786, 1.75, 5.694], [-6.292, 1.782, 5.706], [-1.218, 4.443, 6.837], [-2.488, 3.571, 6.876], [-7.527, 3.587, 6.89], [-6.225, 4.514, 6.896], [-5.01, 3.59, 6.924], [-1.257, 0.88, 6.945], [-0.001, 0.022, 6.936], [-3.743, 4.461, 6.93], [-5.169, 7.059, 6.965], [-6.333, 0.906, 6.998], [-2.513, 7.092, 6.984], [-3.821, 0.832, 7.024], [-6.009, 5.64, 7.965], [-1.096, 5.195, 8.115], [-2.487, 2.707, 8.111], [-1.279, 1.822, 8.128], [-7.451, 6.187, 8.153], [-0.127, 2.824, 8.207], [-3.638, 5.295, 8.171], [-3.774, 1.85, 8.212], [-5.044, 2.801, 8.242], [-2.396, 6.067, 8.292], [-6.359, 2.052, 8.53], [-4.903, 5.298, 9.013], [-0.832, 4.008, 9.144], [-4.926, 3.736, 9.311], [-2.266, 3.483, 9.29], [-0.201, 6.836, 9.343], [-3.53, 1.132, 9.386], [-1.813, 0.457, 9.607], [-6.325, 1.623, 9.786], [-4.896, 5.882, 10.165], [-0.332, 4.29, 10.302], [-3.924, 2.487, 11.383], [-1.781, 0.626, 11.313], [-7.041, 6.078, 11.692], [-7.485, 2.48, 11.932], [-3.556, 6.004, 12.244], [-5.496, 4.119, 12.312], [-5.398, 0.751, 12.455], [-2.109, 3.926, 12.426], [-7.464, 3.926, 14.118], [-3.765, 4.523, 14.317], [-7.477, 0.942, 14.149], [-3.581, 0.322, 14.315], [-1.7, 4.213, 14.122], [-5.472, 4.186, 14.033], [-1.846, 0.593, 14.507], [-5.683, 0.651, 14.23], [-2.02, 2.327, 14.359], [-5.318, 2.468, 14.41], [-1.461, 6.08, 13.763], [-5.91, 5.952, 14.18], [-7.415, 2.456, 16.254], [-3.715, 2.444, 16.336], [-7.378, 5.92, 16.339], [-3.731, 5.946, 16.447], [-1.794, 4.36, 15.972], [-5.571, 4.235, 16.467], [-1.734, 0.414, 16.21], [-5.574, 0.586, 16.094], [-7.508, 4.314, 18.327], [-3.643, 4.02, 18.392], [-7.484, 0.452, 18.39], [-3.706, 0.782, 18.47], [-1.789, 4.105, 18.601], [-5.6, 4.127, 18.37], [-1.792, 0.695, 18.582], [-5.633, 0.631, 18.645], [-1.681, 2.401, 17.945], [-5.726, 2.345, 18.201], [-1.963, 5.962, 18.474], [-5.442, 6.018, 18.323]]}}], "notes_on_the_results": {"notes": ["the search could add or remove atoms at the chemical potentials given, as if from a reservoir, and the interface energy includes what that gained; had the two crystals been their only source, with pure elements left over, the same cells would give 8.50 J/m², or less if those elements reacted in turn"]}, "run_times": ["structure search with the learned potential PET-MAD, 4 runs (140 to 246 atoms): 1,080 to 1,635 s each on 16 vCPUs (AMD EPYC, Intel Xeon).", "r²SCAN relaxation in our DFT code, 2 runs (230 to 241 atoms): 393 to 1,377 s each on 16 vCPUs (Intel Xeon).", "r²SCAN single point in our DFT code (241 atoms): 1,375 s on 16 vCPUs (Intel Xeon).", "r²SCAN single point in our DFT code (230 atoms): 143 s on 16 vCPUs (AMD EPYC)."]}